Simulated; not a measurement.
{"formula": "Mg3(BO3)2", "space_group": "Pnnm", "property": "orbital make-up of the electronic states", "method": {"name": "r²SCAN, with Löwdin's projections of the states", "program": "our DFT code", "known_error": "In our tests on 61 crystals, our DFT code and VASP agreed within 0.05 eV on a centre and 1 point on a share nine times in ten, but another choice of orbitals often changes a share by 10 to 60% of itself, and typically moves a centre by 0.1 eV, or by 0.3 for an early metal's d and 0.7 for a metal's p."}, "notes": ["Our DFT code projects the states on free atoms' orbitals, made orthogonal by Löwdin's method, and our own script averages over energy, so counts and shares are approximate.", "A shell's centre is the mean energy of the middle 80% of its filled states, over all its element's atoms, and its marks are the means around their 10% and 90% points. Its count includes its share of the bonds, so a formally empty shell has one too.", "What a shell has below the lowest energy that is counted, as in the 2s bands of N, O and F, is left out, so its count can be short.", "Energies are from the valence-band top, and states are counted down to −12 eV. A shell may have gaps between its marks, so its centre is a mean and needn't be a level. Weight in a distant band can pull a mark far out, and the centre too.", "The shares of the highest filled and the lowest empty state are means over any states that are degenerate with them. Those within 0.3 eV can differ, since a flatter band nearby can outweigh that state.", "The remaining notes are on the crystal's structure and ground state.", "The gap in r²SCAN is typically 20 to 30% too narrow, by our tests."], "caution": "Some of these results are doubtful; see the notes after them.", "structure": {"cell": {"a": 4.499, "b": 5.39, "c": 8.41}, "sites": [["Mg", "2a", 0, 0, 0], ["Mg", "4f", 0, 0.5, 0.1867], ["B", "4g", 0.4539, 0.2555, 0], ["O", "4g", 0.2508, 0.6793, 0], ["O", "8h", 0.2019, 0.7044, 0.3609]], "relaxed_in": "r²SCAN", "starting_structure": "a measured one from the Crystallography Open Database"}, "values": {"filled_shells": {"B 2p": {"electrons_per_atom": 1.0, "centre_eV": -4.45, "lower_mark_eV": -5.7, "upper_mark_eV": -2.5}, "O 2p": {"electrons_per_atom": 5.2, "centre_eV": -2.55, "lower_mark_eV": -5.5, "upper_mark_eV": -0.5}}, "shares_within_0.3_eV_of_the_valence_band_top_percent": {"O 2p": 98, "the rest": 1}, "shares_within_0.3_eV_of_the_conduction_band_bottom_percent": {"O 2p": 2, "the rest": 97}, "shares_of_the_highest_filled_state_percent": {"O 2p": 99, "the rest": 1}, "shares_of_the_lowest_empty_state_percent": {"the rest": 100}}, "ground_state": {"method": "r²SCAN", "program": "our DFT code", "energy_above_hull_meV_per_atom": 0, "magnetic_order": "none"}, "notes_on_the_results": {"notes": ["The rest of the states lies in shells that aren't named, such as most elements' outer s, or in no orbital, as between the atoms. At the conduction-band bottom it is so large that the named shells are a poor description. Most metals' empty p shells aren't projected on, so their neighbours' counts and shares take in part of that weight."]}, "run_times": {"this_property": ["Our DFT code, r²SCAN single point with density of states (22 atoms, 90 k-points, 1,001-point k-mesh for the density of states): 20 s on 16 vCPUs (Intel Xeon)."]}}